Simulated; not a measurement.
{"formula": "VCoNi", "space_group": "Cmcm", "property": "electric field gradients and quadrupole couplings", "method": {"name": "r²SCAN", "program": "our DFT code", "known_error": "In our tests on 74 crystals, none a known magnet or with a U, 83 quadrupole couplings lay typically 10% from the measured ones, but small ones can be far off, and in four salts with nearly degenerate d orbitals Fe's Mössbauer splittings were mostly 1.6 to 3 times too large."}, "notes": ["The gradients are for atoms at rest. Vzz is the tensor's principal value of largest size. A coupling is the size of eQVzz/h, for the isotope's tabulated quadrupole moment Q (Stone, IAEA, INDC(NDS)-0833, 2021).", "The gradient at Ni is less sure than the known error says. In our repeats of gradients over 0.3 × 10²¹ V/m² that passed our other checks, our DFT code's and VASP's sizes differed by over a quarter at 17 of 48 sites of Ni and 12 of 44 of Ir, against 4% of all others.", "The gradients are those of the magnetic state, whose order, uneven filling of the orbitals or slight distortion can give a site a gradient or an asymmetry that the structure's symmetry forbids. Where it makes a site's atoms differ, the largest is given. An NQR line leaves out the hyperfine field of that order, which would split it.", "The remaining notes are on the crystal's structure and ground state.", "r²SCAN puts the magnetic metals Cr, Fe and Co too low in energy beside many of their compounds, so one that has been made can seem unstable, most of all where that element is among its competing phases.", "r²SCAN can give a metal moments that are too large, or that the real one lacks, and can choose the wrong order."], "caution": "Some of these results are doubtful; see the notes after them.", "structure": {"cell": {"a": 3.065, "b": 11.542, "c": 3.843}, "sites": [["V", "4c", 0, 0.0952, 0.25], ["Co", "4c", 0, 0.4252, 0.25], ["Ni", "4c", 0, 0.7551, 0.25]], "relaxed_in": "r²SCAN", "starting_structure": "a calculated one from the Alexandria database"}, "values": {"sites": {"V": {"Vzz_1e21_V_per_m2": -1.15, "asymmetry": 0.35, "Vzz_axis": "along a", "isotope": "51V", "quadrupole_coupling_size_MHz": 1.45, "highest_NQR_line_MHz": 0.306}, "Co": {"Vzz_1e21_V_per_m2": 3.09, "asymmetry": 0.45, "isotope": "59Co", "quadrupole_coupling_size_MHz": 31.4, "highest_NQR_line_MHz": 6.59}, "Ni": {"Vzz_1e21_V_per_m2": 1.83, "asymmetry": 0.47, "isotope": "61Ni", "quadrupole_coupling_size_MHz": 7.18, "highest_NQR_line_MHz": 3.72}}}, "ground_state": {"method": "r²SCAN", "program": "our DFT code", "energy_above_hull_meV_per_atom": 42, "magnetic_order": "antiferromagnetic"}, "notes_on_the_results": {"notes": ["By Löwdin's projections, V's d orbitals hold 4.01 electrons, and dxy + dx²−y² − (dxz + dyz)/2 − dz² is −0.04, with z along the axis of Vzz. These counts move charge from anions to cations, so they compare only between sites with like neighbours, and to about 0.03 electron. A positive imbalance makes Vzz more positive, but uneven p orbitals, which aren't counted, often outweigh it.", "At Co and Ni, a coarser mesh of k-points may change the gradient by up to a quarter, or by 0.04 × 10²¹ V/m² where it is small.", "The remaining notes are on the crystal's structure and ground state.", "The crystal's relaxation moved far from the starting structure.", "Against the structure on which the magnetic orders were first compared, the lowest one's relaxation strains the crystal by up to 3.7% and shifts atoms by up to 0.12 Å."]}, "run_times": {"this_property": ["Our DFT code, r²SCAN single point with electric field gradients, 2 runs (6 atoms, spin-polarised): 88 s (2,646 k-points) and 4.8 min (5,832 k-points) on 16 vCPUs (AMD EPYC).", "Our DFT code, r²SCAN single point (6 atoms, 1,536 k-points, spin-polarised): 69 s on 16 vCPUs (AMD EPYC).", "Together these used 2.0 vCPU-hours."]}}